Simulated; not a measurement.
{"step": "Mo(Cp)* + H* → Mo* + CpH*", "abbreviations": {"CpH": "cyclopentadiene, C5H6", "Cp": "cyclopentadienyl, C5H5"}, "face": "Mo(110)", "about": "Part of a network of reactions for the thermal atomic layer deposition of Mo on itself. The slab was cut from the crystal at rev-vdW-DF2's lattice (a = 3.149 Å), and is 6.7 Å thick, with its lowest 50% of atoms held. In rev-vdW-DF2's tests of this slab with Cl, CO and an adatom, a finer k-mesh than the energies' moved an energy of adsorption by up to 0.03 eV (1.5%), a wider cell (where the site was the same) by 0.02 eV (0.8%), and more held layers by 0.02 eV (0.9%), where the percentages are of those energies' mean size. ", "method": "Plane-wave PAW DFT in our DFT code. rev-vdW-DF2 made the structures and vibrations, from starts that learned potentials proposed, and r²SCAN+rVV10, optB88-vdW and RPBE are single points on those structures. optB88-vdW is close kin to rev-vdW-DF2, so their agreement shows little, and RPBE has no dispersion, so it binds large fragments too weakly. A star marks what is adsorbed. Each fragment is alone in its cell on a clean face, where a film that grows is crowded and rough. Energies are electronic, with no zero-point energy unless they say so. The slab is Mo64, with its lowest 32 atoms held, in a cell of 1.12 nm² by 25 Å, with a dipole correction. Its k-mesh is 2×2 shifted for structures and 3×3 for energies, which are extrapolated from a Gaussian smearing of 0.2 eV. Each energy had a search for lower electronic states. rev-vdW-DF2's also tested for a magnet, and the other methods have spin only where it found one. Wavenumbers are with the slab held still, so by the reduced mass the stretch of a bond to one of its atoms is too low, by up to about half where that atom is much the lighter. Reactants and products are each at their lowest found, and apart, from runs that aren't among those timed here. Atoms count as bonded within 1.22 times the sum of their covalent radii plus 0.1 Å, and hollows of different stacking aren't told apart.", "search": "The learned potential PET-MAD began 64 scans, and refined the lowest. Another learned potential climbed from 32 copies of the lowest tops. A second search began from a low pose of Mo(Cp)* that DFT had relaxed. DFT tried 4 of the lowest paths, and a lower one may exist. Moves between sites and conformers are taken to be faster than the step. One calculator jumped between all these structures, which is the likely cause of any warning on its trajectory's energy.", "known_errors": ["Against 15 barriers of small molecules on Ru, Rh, Ir and NiAl, derived from measurements (three are those of functionals that match molecular beams, one of them RPBE), the mean absolute error was 0.41 eV (46% of the mean size) in rev-vdW-DF2, 0.50 (55%) in r²SCAN+rVV10, 0.35 (39%) in optB88-vdW and 0.16 (18%) in RPBE. On average rev-vdW-DF2 put the 7 from the gas 0.56 eV (77%) too low, the 5 splittings on the surface 0.29 eV (31%) too low and the 3 recombinations 0.28 eV (22%) too high. In rev-vdW-DF2, 29 differences between them of over 0.2 eV (0.87 on average) were 58% off, and 86% had the right sign. So rev-vdW-DF2 missed our pass mark (0.2 eV and 25%, with differences under 50% off and 85% right in sign). RPBE met it. Trends between faces are barely tested. No measured case had a halogen, a precursor or a large ligand, or was on Mo or a silicide.", "In all 26 whole reactions that were checked against tabulated enthalpies (of metal halides, carbonyls and RuO₄), all four methods put the way from the gaseous precursor to the film too far uphill, by a mean 1.6 to 1.9 eV a molecule (47% to 57% of the mean size). Their spread doesn't show this error, and how it's shared among the steps is unknown.", "A random 162 steps were searched again on PET-MAD alone, about three times as hard and from another seed. In rev-vdW-DF2 its top was over 0.1 eV lower (about 14% of a typical barrier) in 24, and that much higher in 11. Only 10 of the lower ones were converged saddles that lead to the products, and those were at most 0.5 eV lower.", "As a test of the program alone, VASP made r²SCAN+rVV10 single points on the same structures for 1099 steps of smaller fragments without spin. Its barriers differed from our DFT code's by a mean 0.004 eV (0.6% of their mean size), and by at most 0.03."], "outcome": "The top is a saddle that was converged on DFT's forces, with a negative curvature along its mode. DFT relaxations from its two sides gave the structures before and after it. Those could stop at 0.05 eV/Å, so either may be a shelf and no true minimum. It's the highest point of a path of several stages, not all of which DFT followed.", "top_above_the_reactants_eV": {"rev-vdW-DF2": 0.87, "r²SCAN+rVV10": 0.93, "optB88-vdW": 0.83, "RPBE": 0.8, "range": "0.13 eV, 15% of their mean size (0.10 eV without RPBE)"}, "reaction_energy_eV": {"rev-vdW-DF2": 0.64, "r²SCAN+rVV10": 0.68, "optB88-vdW": 0.59, "RPBE": 0.51, "range": "0.17 eV, 28% of their mean size (0.09 eV without RPBE)", "signs": "agree"}, "rates": {"about": "By transition-state theory, at kT/h over the highest in free energy of the top and the two sides, with no tunnelling, diffusion or count of equivalent paths. Where two fragments meet, a constant is per site, and is to be multiplied by both coverages. The adsorbate's atoms vibrate harmonically on a rigid slab, with imaginary modes and those under 50 cm⁻¹ raised to that, which understates the entropy of what is loosely bound.", "°C": [200, 300, 400], "forward": {"rev-vdW-DF2_zero_point_change_to_the_top_eV": 0.12, "rev-vdW-DF2_prefactor_over_the_top_at_300_°C_per_s": "4.3e+12", "log10_rate_constant_per_s": {"rev-vdW-DF2": [2.1, 3.9, 5.2], "r²SCAN+rVV10": [1.5, 3.4, 4.8], "optB88-vdW": [2.5, 4.3, 5.5], "RPBE": [2.8, 4.5, 5.7], "range": [1.3, 1.1, 0.9], "range_without_RPBE": [1.0, 0.9, 0.7]}}, "backward": {"rev-vdW-DF2_zero_point_change_to_the_top_eV": -0.03, "rev-vdW-DF2_prefactor_over_the_top_at_300_°C_per_s": "3.5e+12", "log10_rate_constant_per_s": {"rev-vdW-DF2": [10.4, 10.8, 11.1], "r²SCAN+rVV10": [10.2, 10.6, 10.9], "optB88-vdW": [10.2, 10.6, 11.0], "RPBE": [9.7, 10.3, 10.6], "range": [0.7, 0.5, 0.5], "range_without_RPBE": [0.2, 0.2, 0.2]}}}, "in_rev-vdW-DF2": {"apart": {"Mo(Cp)*": "Mo to 4 Mo; C to 1 Mo; C to 2 Mo (×4)", "H*": "H to 3 Mo", "Mo*": "Mo to 4 Mo", "CpH*": "C to 1 Mo (×2); C to 2 Mo (×2)"}, "along_the_path": {"before": {"eV_against_the_top_on_the_structures_mesh": -0.09, "parting_Mo1–C2_Å": 2.72, "forming_C4–H12_Å": 1.19, "bonded": "Mo to 4 Mo; C to 1 Mo (×2); C to 2 Mo (×3); H to 1 Mo"}, "top": {"eV_against_the_top_on_the_structures_mesh": 0.0, "parting_Mo1–C2_Å": 3.46, "forming_C4–H12_Å": 1.15, "bonded": "Mo to 4 Mo; C to 1 Mo (×2); C to 2 Mo (×3); H to 1 Mo"}, "after": {"eV_against_the_top_on_the_structures_mesh": -0.03, "parting_Mo1–C2_Å": 3.81, "forming_C4–H12_Å": 1.18, "bonded": "Mo to 4 Mo; C to 2 Mo (×3); C to 1 Mo (×2); H to 1 Mo"}}, "at_the_top": {"bonds_to_the_slab_Å": {"Mo1–Mo(s)": [2.39, 2.4, 2.69, 2.93], "C2–Mo(s)": [2.26], "C4–Mo(s)": [2.41], "C6–Mo(s)": [2.26, 2.53], "C8–Mo(s)": [2.3, 2.55], "C10–Mo(s)": [2.34, 2.52], "H12–Mo(s)": [2.07]}, "own_bonds_Å": {"C2–C4": 1.52, "C4–C6": 1.52, "C6–C8": 1.49, "C2–C10": 1.48, "C8–C10": 1.5, "C4–H12": 1.15}, "bader_charge_e": -1.18, "bader_charges_e": {"Mo1": -0.13, "C2": -0.25, "C4": -0.07, "C6": -0.32, "C8": -0.27, "C10": -0.26}, "work_function_eV": {"clean": 4.84, "with_it": 3.87}, "d_band_centre_of_the_bonded_atoms_when_clean_eV": -0.21, "largest_move_of_a_slab_atom_Å": 0.26, "wavenumbers_cm-1": "33i 62 125 131 144 235 268 290 333 395 527 622 682 748 777 817 886 888 893 897 949 1004 1016 1045 1144 1186 1206 1257 1269 1519 2362 2891 2966 2968 3036 3054", "structure_Å": "Mo1 0.00 0.00 1.82; C2 -2.51 2.34 2.25; H3 -1.70 2.00 2.90; C4 -2.98 3.76 2.52; H5 -2.87 4.04 3.59; C6 -4.44 3.79 2.08; H7 -5.07 4.54 2.58; C8 -4.92 2.38 2.04; H9 -5.80 2.08 2.62; C10 -3.72 1.49 2.11; H11 -3.79 0.55 2.66; H12 -2.32 4.57 2.05; Mo(s) -1.08 -1.17 0.04; Mo(s) -2.02 1.42 0.25; Mo(s) 1.68 -1.21 0.10; Mo(s) 0.75 1.40 0.03; Mo(s) -2.85 4.01 0.13; Mo(s) -5.57 3.93 0.13; Mo(s) -4.69 1.37 -0.01"}}, "notes_on_the_results": {"doubts": ["Mo(Cp)* has a ring that lies on the slab, and holds its Mo by only one carbon, so it's well on the way to splitting."]}, "run_times": ["a search for a fragment's poses with the learned potential PET-MAD (75 atoms): 452 s on 16 vCPUs (AMD EPYC).", "a search for a step's saddles with the learned potential PET-MAD, 2 runs (76 atoms): 2,895 to 3,964 s each on 16 vCPUs (AMD EPYC, Intel Xeon).", "rev-vdW-DF2 search for a saddle and its ends in our DFT code, with the learned potential PET-MAD choosing the steps, 2 runs (76 atoms): 1,385 to 1,561 s each on 16 vCPUs (AMD EPYC).", "rev-vdW-DF2 relaxation of a slab in our DFT code (64 atoms): 29 s on 16 vCPUs (AMD EPYC).", "rev-vdW-DF2 single point on a slab in our DFT code, with a search for lower electronic states, 3 runs (64 to 76 atoms): 20 to 338 s each on 16 vCPUs (AMD EPYC).", "r²SCAN+rVV10 single point on a slab in our DFT code, with a search for lower electronic states, 2 runs (64 to 76 atoms): 166 to 355 s each on 16 vCPUs (AMD EPYC, Intel Xeon).", "optB88-vdW single point on a slab in our DFT code, with a search for lower electronic states, 2 runs (64 to 76 atoms): 41 to 86 s each on 16 vCPUs (AMD EPYC, Intel Xeon).", "RPBE single point on a slab in our DFT code, with a search for lower electronic states, 2 runs (64 to 76 atoms): 45 to 83 s each on 16 vCPUs (AMD EPYC, Intel Xeon).", "searches for saddles and their ends with a learned potential, and not DFT (76 atoms): 23 s on one shared H100.", "rev-vdW-DF2 force constants of an adsorbate by finite differences in our DFT code, 2 runs (76 atoms): 628 to 669 s each on 16 vCPUs (AMD EPYC)."]}